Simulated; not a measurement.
{"formula": "CoPt2Se6", "space_group": "C2/m", "property": "one free layer's structure and bands, and the energy to peel it off the crystal", "method": {"name": "r²SCAN+rVV10", "program": "dft", "known_error": "In our tests its exfoliation energies lay within the wide scatter of measurements for three crystals and 35% under the one measurement for a fourth, and of gapless layers only graphene has been compared, whose work function it put 0.3 eV too low."}, "notes": ["Energies are for each Å² that the layer has in the crystal.", "The layer's values leave out spin–orbit coupling.", "The shortest contact between the crystal's layers is Se–Se.", "The layer was relaxed with about 14 Å of vacuum between its images, keeping its symmetry, and wasn't tested for distortions or unstable vibrations. Its cell is converged to about 0.3% by its stress, with any steps made between relaxations in fixed cells.", "The space group and the ground state are the bulk crystal's, as are the sizes of the errors in the later notes, though their warnings about the method hold for the layer too."], "caution": "Some of these results are doubtful; see the notes after them.", "structure": {"free_layer": {"layer_group_in_its_standard_setting": "c2/m11", "cell": {"a": 3.647, "b": 9.297, "gamma": 101.31}, "columns": ["element", "x", "y", "height_Å"], "atoms": [["Co", 0.0, 0.0, 0.0], ["Pt", 0.6624, 0.3249, -0.05], ["Pt", 0.3376, 0.6751, 0.05], ["Se", 0.1063, 0.2126, -1.392], ["Se", 0.7813, 0.5627, -1.334], ["Se", 0.4528, 0.9057, -1.272], ["Se", 0.5472, 0.0943, 1.272], ["Se", 0.2187, 0.4373, 1.334], ["Se", 0.8937, 0.7874, 1.392]], "relaxed_in": "r²SCAN+rVV10"}, "bulk_crystal": {"cell": {"a": 11.112, "b": 3.645, "c": 10.197, "beta": 114.15}, "sites": [["Co", "2a", 0, 0, 0], ["Pt", "4i", 0.3371, 0, 0.6711], ["Se", "4i", 0.0035, 0, 0.7695], ["Se", "4i", 0.331, 0, 0.4217], ["Se", "4i", 0.3477, 0, 0.9195]], "relaxed_in": "r²SCAN+rVV10", "starting_structure": "a calculated one from the Alexandria database"}}, "values": {"exfoliation_energy_meV_per_Å2": 28.4, "exfoliation_energy_meV_per_atom": 108, "exfoliation_energy_from_a_better_stacking_meV_per_Å2": 37.2, "layer_band_gap_eV": 0.0, "layer_states_at_fermi_level_per_eV_per_atom": 0.39, "layer_work_function_eV": 5.7, "layer_magnetic_order": "none", "layer_thickness_between_outermost_nuclei_Å": 2.78, "layer_strain_when_freed_percent": {"least": -3.1, "greatest": 0.1}, "layer_spacing_in_the_crystal_Å": 5.5, "shortest_contact_between_layers_Å": 3.43}, "ground_state": {"method": "r²SCAN+rVV10", "program": "dft", "energy_above_hull_meV_per_atom": 49, "magnetic_order": "none"}, "notes_on_the_results": {"notes": ["By an estimate from runs of rigid layers, the crystal would gain 8.8 meV/Å² by sliding its layers to another stacking."]}, "run_times": {"this_property": ["r²SCAN+rVV10 single point, 49 runs (9 atoms): from 9 s (90 k-points, cell with vacuum) to 1.8 min (1,080 k-points) on 16 vCPUs, summing to 25 min.", "r²SCAN+rVV10 relaxation in a fixed cell, 11 runs (9 atoms, 90 k-points, cell with vacuum): from 12 s (4 steps) to 1.9 min (spin-polarised, 5 steps) on 16 vCPUs, summing to 11 min.", "r²SCAN+rVV10 single point with band energies (9 atoms, 90 k-points, bands at 114 k-points, cell with vacuum): 16 s on 16 vCPUs (AMD EPYC).", "Together these used 9.5 vCPU-hours."]}}